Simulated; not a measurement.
{"series": "Capture at the levels of O_i in β-Si₃N₄", "what_changes": "the charge", "about": "These values are gathered from the members' own records, and the series may have further members that aren't given here. A pair of members is compared in the methods that have both. The methods disagree on it if two put it in opposite orders, each by more than any stated margin, and it's otherwise too close to tell if one is within that margin. Signs are counted likewise. A percentage is null where the mean size is within the margin. Agreement between methods doesn't show that they're right.", "quantities": [{"quantity": "the level above the valence band, in eV", "methods_and_checks": ["DFT, in supercells of 120 to 224 sites, with the screened hybrid HSE06, r²SCAN with 1/ε∞ of exact exchange (DD-r²SCAN), the middle-range hybrid HISS and plain r²SCAN. Each has its own band edges and its own curves, along the line between the two charges' minima. A small v is a vacancy. HSE06's levels passed their lab check, missing 55 measured ones, mostly in Si, Ge and GaN, by 0.13 eV on average (10% of the gap), while HISS's and r²SCAN's failed it. HSE06's differences within a host missed by 0.14 eV, nearly their own mean size, its only three in oxides were about 0.4 eV too shallow, and no gate oxide or silicon nitride was checked."], "members": [{"member": "(0/-1)", "note": "-1 is never the stable charge. Its own record has further notes.", "HSE06": 2.53, "DD-r²SCAN": 2.91, "HISS": 3.04, "r²SCAN": 1.71}, {"member": "(-1/-2)", "note": "-1 is never the stable charge. Its own record has further notes.", "HSE06": 2.39, "DD-r²SCAN": 2.98, "HISS": 2.86, "r²SCAN": 1.81}], "agreement": {"margin": 0.03, "all methods": {"on_each_member's_sign": {"disagree": 0}, "on_each_pair's_order": {"agree": 0}}, "DD-r²SCAN against HSE06": {"on_each_member's_sign": {"disagree": 0}, "on_each_pair's_order": {"agree": 0}, "mean_difference": 0.485, "mean_absolute_difference_as_percent_of_the_mean_size": 19.7, "mean_absolute_difference_in_changes_between_members_as_percent_of_their_mean_size": 150.0}, "HISS against HSE06": {"on_each_member's_sign": {"disagree": 0}, "on_each_pair's_order": {"disagree": 0}, "mean_difference": 0.49, "mean_absolute_difference_as_percent_of_the_mean_size": 19.9, "mean_absolute_difference_in_changes_between_members_as_percent_of_their_mean_size": 28.6}, "r²SCAN against HSE06": {"on_each_member's_sign": {"disagree": 0}, "on_each_pair's_order": {"agree": 0}, "mean_difference": -0.7, "mean_absolute_difference_as_percent_of_the_mean_size": 28.5, "mean_absolute_difference_in_changes_between_members_as_percent_of_their_mean_size": 171.4}}}, {"quantity": "the mean of the two charges' relaxation energies, in eV"}, {"quantity": "the classical barrier to capturing an electron, in eV, where the level is in the gap and the curves give one under 2.5", "methods_and_checks": ["DFT, in supercells of 120 to 224 sites, with the screened hybrid HSE06, r²SCAN with 1/ε∞ of exact exchange (DD-r²SCAN), the middle-range hybrid HISS and plain r²SCAN. Each has its own band edges and its own curves, along the line between the two charges' minima. A small v is a vacancy. These missed their lab check: half of 16 in HSE06 were 0.12 to 2.3 eV where the measured activation energy is under 0.09, so a high one doesn't show that the real capture is slow."], "members": [{"member": "(0/-1)", "note": "-1 is never the stable charge. Its own record has further notes. HSE06's, DD-r²SCAN's, HISS's and r²SCAN's rest on an extended curve.", "HSE06": 0.04, "DD-r²SCAN": 0.0, "HISS": 0.05, "r²SCAN": 0.01}, {"member": "(-1/-2)", "note": "-1 is never the stable charge. Its own record has further notes."}]}, {"quantity": "the classical barrier to capturing a hole, in eV, where the level is in the gap and the curves give one under 2.5", "methods_and_checks": ["DFT, in supercells of 120 to 224 sites, with the screened hybrid HSE06, r²SCAN with 1/ε∞ of exact exchange (DD-r²SCAN), the middle-range hybrid HISS and plain r²SCAN. Each has its own band edges and its own curves, along the line between the two charges' minima. A small v is a vacancy. These missed their lab check: half of 16 in HSE06 were 0.12 to 2.3 eV where the measured activation energy is under 0.09, so a high one doesn't show that the real capture is slow."], "members": [{"member": "(0/-1)", "note": "-1 is never the stable charge. Its own record has further notes. r²SCAN's rests on an extended curve.", "HSE06": 0.01, "DD-r²SCAN": 0.0, "HISS": 0.01, "r²SCAN": 0.05}, {"member": "(-1/-2)", "note": "-1 is never the stable charge. Its own record has further notes. HSE06's, DD-r²SCAN's, HISS's and r²SCAN's rest on an extended curve.", "HSE06": 0.0, "DD-r²SCAN": 0.05, "HISS": 0.01, "r²SCAN": 0.05}], "agreement": {"margin": 0.03, "all methods": {"on_each_member's_sign": {"agree": 0, "disagree": 0}, "on_each_pair's_order": {"agree": 0, "disagree": 0}}, "DD-r²SCAN against HSE06": {"on_each_member's_sign": {"agree": 0, "disagree": 0}, "on_each_pair's_order": {"agree": 0, "disagree": 0}, "mean_difference": 0.02, "mean_absolute_difference_as_percent_of_the_mean_size": null, "mean_absolute_difference_in_changes_between_members_as_percent_of_their_mean_size": null}, "HISS against HSE06": {"on_each_member's_sign": {"agree": 0, "disagree": 0}, "on_each_pair's_order": {"agree": 0, "disagree": 0}, "mean_difference": 0.005, "mean_absolute_difference_as_percent_of_the_mean_size": null, "mean_absolute_difference_in_changes_between_members_as_percent_of_their_mean_size": null}, "r²SCAN against HSE06": {"on_each_member's_sign": {"agree": 0, "disagree": 0}, "on_each_pair's_order": {"agree": 0, "disagree": 0}, "mean_difference": 0.045, "mean_absolute_difference_as_percent_of_the_mean_size": null, "mean_absolute_difference_in_changes_between_members_as_percent_of_their_mean_size": null}}}]}